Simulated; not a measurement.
{"formula": "Hf2TiPt4Sb4", "space_group": "I-42m", "property": "Seebeck coefficient against doping and temperature", "of": {"carriers": "holes"}, "method": {"name": "Boltzmann equation at a constant relaxation time, on r²SCAN's bands with spin–orbit coupling", "program": "The DFT code and BoltzTraP2 26.3.1", "known_error": "In our tests on 18 doped crystals with gaps under 1 eV in r²SCAN, it missed 76 measured coefficients by 24 μV/K in the median, and nine in ten by under 100."}, "notes": ["BoltzTraP2 interpolated the bands from 213 k-points that symmetry leaves distinct, and misses further points near the edges by about 1 meV.", "In an intermetallic compound of a transition metal, HSE06 can make the gap far too wide.", "Each mass is that of one parabolic band with as many holes and the same conductivity or Seebeck coefficient. Those are of the holes alone, and count the undoped crystal's own among them.", "The values without an axis are for grains of all orientations side by side.", "While one sign of carrier conducts, the coefficient depends on how the relaxation time changes with energy, and not on its length. The second set of values has scattering in proportion to the density of states, which in doped crystals missed measurements by more, nearly always falling short, and sometimes had the wrong sign.", "The highest power factor is sought among the dopings of 10¹⁷ to 10²¹ per cm³ that give the coefficient the carriers' own sign, and leave the Fermi level within 0.5 eV of the gap.", "Doping only moves the Fermi level in the static crystal's bands, which is crude at 10²¹ per cm³. Phonon drag and polarons are left out, and whether the crystal can be so doped or so heated isn't calculated."], "caution": "Some of these results are doubtful; see the notes after them.", "structure": {"cell": {"a": 6.305, "c": 12.387}, "sites": [["Hf", "4d", 0, 0.5, 0.25], ["Ti", "2a", 0, 0, 0], ["Pt", "8i", 0.2299, 0.2299, 0.1284], ["Sb", "4c", 0, 0.5, 0], ["Sb", "4e", 0, 0, 0.2685]], "relaxed_in": "r²SCAN", "starting_structure": "a calculated one from the Open Quantum Materials Database"}, "values": {"net_doping_per_cm3": [1e+18, 1e+19, 1e+20, 1e+21], "seebeck_coefficient_microvolt_per_K": {"300 K": [568, 370, 181, 53], "600 K": [658, 460, 266, 102], "900 K": [484, 510, 318, 139]}, "seebeck_coefficient_with_scattering_by_density_of_states_microvolt_per_K": {"300 K": [517, 320, 136, 14], "600 K": [599, 402, 208, 42], "900 K": [111, 439, 257, 76]}, "seebeck_coefficient_by_axis_microvolt_per_K": {"a": {"300 K": [565, 368, 178, 48], "600 K": [650, 452, 258, 92], "900 K": [472, 500, 308, 127]}, "c": {"300 K": [589, 393, 212, 82], "600 K": [708, 510, 316, 146], "900 K": [546, 564, 372, 185]}}, "conductivity_over_relaxation_time_1e18_per_ohm_m_s": {"300 K": [0.045, 0.45, 4.3, 31], "600 K": [0.037, 0.36, 3.5, 27], "900 K": [0.043, 0.29, 2.8, 23]}, "conductivity_over_relaxation_time_by_axis_1e18_per_ohm_m_s": {"a": {"300 K": [0.061, 0.61, 5.8, 38], "600 K": [0.048, 0.48, 4.6, 33], "900 K": [0.054, 0.37, 3.5, 28]}, "c": {"300 K": [0.013, 0.13, 1.3, 16], "600 K": [0.014, 0.14, 1.4, 15], "900 K": [0.021, 0.14, 1.4, 15]}}, "undoped_seebeck_coefficient_microvolt_per_K": {"600 K": 62, "900 K": 113}, "undoped_seebeck_coefficient_with_scattering_by_density_of_states_microvolt_per_K": {"600 K": -577, "900 K": -273}, "undoped_seebeck_coefficient_by_axis_microvolt_per_K": {"a": {"600 K": 77, "900 K": 100}, "c": {"600 K": -27, "900 K": 178}}, "undoped_conductivity_over_relaxation_time_1e18_per_ohm_m_s": {"600 K": 0.00076, "900 K": 0.03}, "undoped_conductivity_over_relaxation_time_by_axis_1e18_per_ohm_m_s": {"a": {"600 K": 0.00097, "900 K": 0.038}, "c": {"600 K": 0.00032, "900 K": 0.014}}, "undoped_carriers_of_each_sign_per_cm3": {"600 K": 1e+16, "900 K": 5.9e+17}, "fermi_level_below_the_valence_band_top_eV": {"300 K": [-0.11, -0.05, 0.02, 0.17], "600 K": [-0.27, -0.15, -0.03, 0.15], "900 K": [-0.45, -0.29, -0.11, 0.11]}, "conductivity_mass_in_electron_masses": {"300 K": [0.63, 0.63, 0.66, 0.91], "600 K": [0.77, 0.77, 0.8, 1.0], "900 K": [0.96, 0.97, 0.99, 1.2]}, "seebeck_mass_in_electron_masses": {"300 K": [1.8, 1.8, 1.8, 1.8], "600 K": [1.8, 1.8, 1.8, 1.8], "900 K": [1.8, 1.8, 1.8, 1.8]}, "highest_power_factor_over_relaxation_time_1e10_W_per_m_K2_s": {"300 K": 14, "600 K": 33, "900 K": 47}, "doping_at_that_power_factor_per_cm3": {"300 K": 2e+20, "600 K": 4e+20, "900 K": 6e+20}, "seebeck_coefficient_at_that_power_factor_microvolt_per_K": {"300 K": 150, "600 K": 157, "900 K": 172}, "gap_of_these_bands_eV": 0.94}, "ground_state": {"method": "r²SCAN", "program": "dft", "energy_above_hull_meV_per_atom": 4, "magnetic_order": "none"}, "notes_on_the_results": {"notes": ["The undoped crystal's own electrons and holes change the coefficient by 10 μV/K or more up to 10¹⁸ per cm³ at 900 K, and the second set's often at heavier doping and lower temperature too. Those values hang on the gap, and on giving electrons and holes the same relaxation time. HSE06 gives these bands a gap of 1.19 eV.", "The bands have a gap of 0.94 eV, against a gap of 0.91 eV without spin–orbit coupling.", "Within 0.3 eV of their top, the valence bands have maxima at Γ (one valley), at the zone-boundary point k = (0.5, 0.5, 0) (one valley), at Γ (one valley, 0.07 eV lower) and at the zone-boundary point k = (0.5, 0.5, 0) (2 valleys, 0.28 eV lower). Here k is in the reciprocal axes of the conventional cell. Valleys with a barrier of under 15 meV between them count as one.", "The undoped values hang on the gap, and the coefficient above all on the assumption that electrons and holes have the same relaxation time. At 600 and 900 K the two sets disagree even in its sign, so the bands alone don't settle it. At 600 K they hold only for a perfect crystal, since a real one's defects can outnumber so few carriers. At 300 K the gap is too wide for the sums to give them.", "The remaining notes are on the crystal's structure and ground state.", "Without spin–orbit coupling, a narrow gap in r²SCAN of a compound of Sb, Te, Hg or Tl can be too wide as well as too narrow."]}, "run_times": {"this_property": ["r²SCAN+SOC single point with band energies, 3 runs (11 atoms, 36 k-points): from 37 s (bands at 20 k-points) to 2.5 min (bands at 127 k-points) on 16 vCPUs (Intel Xeon), summing to 5.0 min.", "r²SCAN+SOC single point with band energies (11 atoms, 36 k-points, bands at 4 k-points): 57 s on 4 vCPUs (Intel Xeon).", "BoltzTraP2, band interpolation and Boltzmann transport (11 atoms, 24 bands, 213 irreducible k-points): 12 s on 4 vCPUs (Intel Xeon).", "BoltzTraP2, band interpolation and search for valleys (11 atoms, 24 bands, 213 irreducible k-points): 13 s on 4 vCPUs (Intel Xeon).", "Together these used 86 vCPU-minutes."]}}